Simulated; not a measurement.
{"formula": "SrMgSi2", "space_group": "Pnma", "property": "plasma frequency and Fermi velocity", "method": {"name": "r²SCAN", "program": "The DFT code and BoltzTraP2 26.3.1", "known_error": "In our tests on 28 metals, its plasma frequencies missed the measured ones by 13% in the median and were mostly too high, most of all in the magnets Fe and FeSn, at 1.7 and 2.6 times the measured."}, "notes": ["BoltzTraP2 interpolated the bands from 930 irreducible k-points. The sums over the Fermi surface are at 300 K, without spin–orbit coupling. The plasma frequency is Drude's, unscreened. All electrons are taken to have one mean free path λ, which isn't calculated. Correlations that make electrons heavier are left out."], "caution": "Some of these results are doubtful; see the notes after them.", "values": {"plasma_frequency_eV": 2.17, "rms_fermi_velocity_1e5_m_per_s": 5.62, "resistivity_times_mean_free_path_1e-16_ohm_m2": 63.4, "lowest_plasma_frequency_eV": 0.72, "highest_plasma_frequency_eV": 3.54, "resistivity_times_mean_free_path_along_best_axis_1e-16_ohm_m2": 24.9, "resistivity_times_mean_free_path_along_worst_axis_1e-16_ohm_m2": 385}, "structure": {"cell": {"a": 14.397, "b": 4.439, "c": 11.397}, "sites": [["Sr", "4c", 0.0621, 0.25, 0.2403], ["Sr", "4c", 0.3045, 0.25, 0.478], ["Mg", "4c", 0.0596, 0.25, 0.5583], ["Mg", "4c", 0.3109, 0.25, 0.1817], ["Si", "4c", 0.0317, 0.25, 0.9714], ["Si", "4c", 0.1067, 0.25, 0.7889], ["Si", "4c", 0.2765, 0.25, 0.7759], ["Si", "4c", 0.3679, 0.25, 0.9534]], "relaxed_in": "r²SCAN", "starting_structure": "a calculated one from the Materials Project"}, "ground_state": {"method": "r²SCAN", "program": "dft", "energy_above_hull_meV_per_atom": 0, "magnetic_order": "none"}, "notes_on_the_results": {"notes": ["The plasma frequency is 3.54 eV along b, 1.02 along a and 0.72 along c, with a root mean square of 2.17. On their own k-mesh, these sums have 0.13 states per eV and atom at the Fermi level.", "The resistivity times λ is 24.9 × 10⁻¹⁶ Ω m² along b, 217 along a and 385 along c, with a harmonic mean of 63.4.", "Its free electrons move almost only along one direction. Such a metal often opens a gap by a Peierls distortion, which needs a larger cell or less symmetry than the relaxation allows."]}, "run_times": {"this_property": ["r²SCAN single point with band energies, 9 runs (32 atoms, 72 k-points): from 19 s (bands at 30 k-points) to 3.1 min (bands at 930 k-points) on 16 vCPUs (AMD EPYC), summing to 13 min.", "BoltzTraP2, band interpolation and Boltzmann transport, 5 runs (32 atoms): from 3 s (8 bands, 30 irreducible k-points) to 7 s (9 bands, 930 irreducible k-points) on 4 vCPUs, summing to 20 s.", "Together these used 3.4 vCPU-hours."]}}